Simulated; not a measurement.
{"formula": "Rh6PtSn", "space_group": "C2/m", "property": "magnetic ground state among collinear orders", "method": {"name": "r²SCAN", "program": "dft", "known_error": "On metals with no moment on V to Ni or in an f shell in our tests, it told rightly whether a magnet has a net moment or is an antiferromagnet in 4 of 7, gave moments to 7 of 18 that have no magnetic order, and made weak magnets' moments several times too large. Its competing phases and elements may have used any of our builds. Put on one zero, their energies agreed within 0.13 meV per atom in nine of ten, but about one magnetic run in fifty ended in another state."}, "notes": ["The moments are spins alone, and a site's is that within a sphere whose radius is about 0.4 of its atom's shortest bond.", "A label such as Rh1 counts that element's sites, in the structure's order.", "The values with spin–orbit coupling rest on a further run, with no atom moved and the spins started along c. All the others leave it out.", "The polarisation is averaged over about 0.1 eV."], "caution": "Some of these results are doubtful; see the notes after them.", "values": {"magnetic_order": "ferromagnetic", "kind_of_order_is_decided_in_this_method": false, "net_moment_μB_per_formula_unit": 1.09, "magnetisation_T": 0.11, "site_moments_μB": {"Rh1": 0.13, "Rh2": 0.14, "Rh3": 0.24, "Pt": 0.11}, "spin_polarisation_at_fermi_level_percent": 9, "with_spin_orbit": {"sizes_of_spin_moments_μB": {"Rh": 0.15}, "net_spin_moment_μB_per_formula_unit": 0.98}, "without_it_on_the_same_k_points": {"sizes_of_spin_moments_μB": {"Rh": {"from": 0.17, "to": 0.28}}, "net_spin_moment_μB_per_formula_unit": 1.32}, "list_of_orders": [{"order": "parallel spins", "energy_meV_per_magnetic_atom": 0}, {"order": "no moments", "energy_meV_per_magnetic_atom": 0.1}]}, "structure": {"cell": {"a": 8.63, "b": 3.9, "c": 7.781, "beta": 116.84}, "sites": [["Rh", "4i", 0.2483, 0, 0.3719], ["Rh", "4i", 0.25, 0, 0.8759], ["Rh", "4i", 0.5, 0, 0.2442], ["Pt", "2a", 0, 0, 0], ["Sn", "2c", 0, 0, 0.5]], "relaxed_in": "r²SCAN", "starting_structure": "a calculated one from the Alexandria database"}, "ground_state": {"method": "r²SCAN", "program": "dft", "energy_above_hull_meV_per_atom": 40}, "notes_on_the_results": {"notes": ["By their coarse meshes of k-points, the list's energies can be several meV off.", "The magnetic order is undecided, since the lowest states are too close to rank with confidence. One of them has no moments, and the values are for another. DFT often gives a metal weak moments that the real one lacks, so this one's may not be real.", "This is the lowest state found from 13 collinear starts. The list's distances and energies, per Rh, are from rougher runs with fewer k-points, on the structure relaxed from parallel spins. With the two compared states relaxed and with the full k-points, the best other state lies 0.5 meV per Rh higher."]}}